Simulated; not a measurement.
{"material": "amorphous Sn₀.₆Nb₀.₄O₂.₂ on monolayer WS₂", "family": "amorphous insulators on monolayer channels", "design": {"channel": "WS2", "host": "Sn", "guest": "Nb", "share": 0.4, "nitrogen": 0}, "what": "one periodic stack of amorphous Sn₀.₆Nb₀.₄O₂.₂ and monolayer WS₂, with two interfaces", "formula": "Nb14Sn21W12H8O81S24", "method": "A stack is periodic, with one perfect trigonal prismatic sheet of 12 formula units between the two faces of a film of the insulator. The film was melted and quenched alone by the learned potential PET-MAD, with every mass set to 25 u, and four hydrogens on each face, which extra anions balance (two H₂O in an oxide). Restraints kept it within 21 Å, the anions apart, and each hydrogen on an anion near its face. That potential, with D3's dispersion, laid the sheet on the film and set the stack's height. Then r²SCAN+rVV10 relaxed its atoms for up to about eight steps at Γ, and r²SCAN at one other k-point lined up the sheet and the film's middle by the potentials at their atoms. The insulator's edges are medians over 6 cells of the glass alone, which PET-MAD quenched and r²SCAN relaxed. They are from PBE0 with 1/ε∞ of exact exchange, in one snapshot of PET-MAD's zero-point and 300 K vibrations. The sheet is cut from the 2H crystal, as r²SCAN+rVV10 relaxes that. Its edges are the free sheet's in HSE06, each moved as spin–orbit coupling moves r²SCAN's. The code is our DFT code, but for the crystal, the spin–orbit shifts and the glass's ε∞, which are VASP's.", "check_against_measurements": {"summary": "This method failed its check, against 20 barriers for holes by photoemission on MoS₂ and WS₂ of one or more layers. A change of insulator was 1.31 eV off (root mean square), where 0.5 was allowed and predicting no change gives 1.28. The values were 1.0 eV off, and the worst, one each of TiO₂ and ZnO, 2.5 eV. Three changes of channel on silica were 0.95 eV off, against 0.57. Six conduction edges by internal photoemission were from 0.4 eV too low to 1.4 eV too high. These figures are from before hydrogen was tethered to the anions in the melt. The channel's gap, which the barrier for electrons subtracts, is unchecked, as are the density, the permittivity and the bonds.", "properties": {}}, "caveats": ["The barriers rest on the dipoles of the film's faces, which the potential and the assumed amount of hydrogen set, and the standard errors leave that out. The potential feels no long-range field, and nothing keeps a film unpolarised. So a stack's barriers are for the film's middle, between faces whose own can differ by 2 eV. An insulator that is grown on a sheet may meet it quite differently, and its screening of the sheet's gap isn't included.", "A stack has a gap if r²SCAN gives it over 0.3 eV at its one k-point. The others are averaged in, and the mean is unsound if they are the majority.", "By our own rule, a cell is partly crystallised if its cations' strongest Bragg peak is over half a perfect crystal's. Glassy ones have 0.15 to 0.4 of it, and some lie between.", "The hybrid's gaps of these glasses can miss those of real films by about 2 eV either way. Silica's is 9.9 eV against a measured 8.9 (Afanas'ev and Stesmans, 2000).", "The quick quench leaves defects in some films, such as molecules of water, or silicon with under four anions."], "this_stack": {"electron_barrier_ev": -0.903, "hole_barrier_ev": 3.137, "r2scan_gap_at_one_k_point_ev": 1.135}, "mean_of_all_stacks": {"electron_barrier_ev": -0.591, "hole_barrier_ev": 2.825, "percent_with_a_gap": 87.5}, "partly_crystallised": false, "strongest_bragg_peak_of_the_cations": 0.249, "closest_pair_across_without_hydrogen": {"atoms": "S–O", "angstrom": 2.92}, "hydrogens_on_no_anion": 0, "oxygens_with_two_or_more_hydrogens": 0, "quench_ps": 15.3, "structure_from_learned_potential": {"lattice_angstrom": [[10.97, 0.0, 0.0], [-5.485, 9.5, 0.0], [0.0, 0.0, 26.094]], "sites_fractional": [["W", 0.18, 0.6785, 0.0598], ["S", 0.8466, 0.3447, 0.9999], ["S", 0.8456, 0.3457, 0.1196], ["W", 0.3461, 0.0117, 0.0591], ["S", 0.0139, 0.6784, 0.9998], ["S", 0.0129, 0.6789, 0.1191], ["W", 0.1791, 0.1784, 0.06], ["S", 0.8454, 0.8458, 0.0001], ["S", 0.8463, 0.8449, 0.1195], ["W", 0.3458, 0.5112, 0.06], ["S", 0.0125, 0.1785, 0.0006], ["S", 0.013, 0.1782, 0.1203], ["W", 0.5133, 0.8453, 0.0603], ["S", 0.1787, 0.511, 0.0005], ["S", 0.1797, 0.5124, 0.1198], ["W", 0.5129, 0.3449, 0.0595], ["S", 0.1785, 0.0122, 0.9999], ["S", 0.1794, 0.011, 0.1192], ["W", 0.6796, 0.6781, 0.0598], ["S", 0.3454, 0.3449, 0.9999], ["S", 0.3463, 0.345, 0.1196], ["W", 0.8458, 0.0121, 0.0602], ["S", 0.5126, 0.6784, 0.0003], ["S", 0.5129, 0.6781, 0.1197], ["W", 0.6793, 0.1782, 0.0598], ["S", 0.348, 0.844, 0.0005], ["S", 0.3459, 0.8467, 0.1192], ["W", 0.8459, 0.5114, 0.0594], ["S", 0.5128, 0.1778, 0.9994], ["S", 0.5118, 0.1777, 0.1192], ["W", 0.0124, 0.8451, 0.0593], ["S", 0.6798, 0.5123, 0.9997], ["S", 0.6795, 0.5116, 0.1194], ["W", 0.0124, 0.3445, 0.0603], ["S", 0.6794, 0.0112, 0.0002], ["S", 0.679, 0.012, 0.12], ["Sn", 0.9642, 0.1669, 0.3795], ["O", 0.413, 0.3106, 0.7105], ["O", 0.4043, 0.0285, 0.5519], ["Sn", 0.6068, 0.9367, 0.8211], ["O", 0.2998, 0.543, 0.432], ["Sn", 0.2491, 0.9122, 0.4959], ["Sn", 0.977, 0.8387, 0.587], ["O", 0.095, 0.1183, 0.4117], ["O", 0.6586, 0.016, 0.5321], ["O", 0.6143, 0.5103, 0.5788], ["O", 0.7501, 0.3992, 0.8181], ["Sn", 0.2513, 0.1044, 0.3812], ["O", 0.381, 0.9508, 0.6502], ["Nb", 0.0116, 0.1773, 0.8232], ["O", 0.8398, 0.793, 0.3858], ["O", 0.1593, 0.991, 0.5481], ["O", 0.2058, 0.3564, 0.7141], ["O", 0.9646, 0.3407, 0.3599], ["O", 0.8549, 0.9404, 0.4785], ["O", 0.3396, 0.7336, 0.3409], ["O", 0.0066, 0.6246, 0.3717], ["O", 0.9589, 0.1127, 0.7123], ["Nb", 0.7025, 0.0207, 0.4559], ["O", 0.289, 0.2313, 0.6128], ["O", 0.0944, 0.5616, 0.6213], ["O", 0.1954, 0.3532, 0.8267], ["Sn", 0.7369, 0.499, 0.5232], ["Nb", 0.7771, 0.9995, 0.5958], ["O", 0.8769, 0.7114, 0.6439], ["O", 0.1574, 0.5367, 0.7686], ["O", 0.7037, 0.7244, 0.7363], ["O", 0.9495, 0.4123, 0.7126], ["O", 0.5913, 0.8016, 0.4316], ["Nb", 0.5859, 0.2454, 0.7983], ["O", 0.9939, 0.1202, 0.8855], ["O", 0.1716, 0.4484, 0.5367], ["O", 0.2856, 0.7879, 0.4467], ["O", 0.0071, 0.1365, 0.3068], ["O", 0.9118, 0.6996, 0.5294], ["Nb", 0.2755, 0.7524, 0.6185], ["O", 0.2702, 0.6788, 0.6862], ["O", 0.0693, 0.5771, 0.8519], ["Sn", 0.4073, 0.6765, 0.2829], ["O", 0.6434, 0.2292, 0.7323], ["O", 0.5742, 0.0956, 0.8371], ["O", 0.3965, 0.7887, 0.8221], ["O", 0.322, 0.577, 0.8952], ["O", 0.7623, 0.0099, 0.3789], ["O", 0.8987, 0.1765, 0.5688], ["Nb", 0.8102, 0.9335, 0.7288], ["O", 0.423, 0.5615, 0.7883], ["O", 0.3726, 0.4859, 0.277], ["O", 0.9695, 0.0118, 0.6122], ["O", 0.6769, 0.4825, 0.6858], ["O", 0.5091, 0.2163, 0.6234], ["Sn", 0.535, 0.2595, 0.4426], ["O", 0.9232, 0.6182, 0.7576], ["Sn", 0.1159, 0.1824, 0.6594], ["Sn", 0.0758, 0.7546, 0.8664], ["O", 0.4509, 0.3815, 0.4567], ["Sn", 0.9462, 0.4622, 0.7899], ["O", 0.4409, 0.6263, 0.5148], ["Sn", 0.6194, 0.1688, 0.5661], ["O", 0.64, 0.8606, 0.8845], ["O", 0.5447, 0.5811, 0.37], ["O", 0.8127, 0.3776, 0.5637], ["O", 0.1914, 0.0461, 0.6777], ["O", 0.0748, 0.8509, 0.4515], ["Sn", 0.3306, 0.352, 0.7729], ["Sn", 0.9981, 0.3854, 0.5751], ["O", 0.043, 0.5216, 0.4712], ["O", 0.73, 0.8177, 0.5696], ["O", 0.6161, 0.9496, 0.743], ["O", 0.4524, 0.2973, 0.8138], ["O", 0.4464, 0.7648, 0.6035], ["O", 0.4476, 0.5236, 0.6415], ["O", 0.7018, 0.6297, 0.4742], ["O", 0.5933, 0.099, 0.4416], ["O", 0.4679, 0.2541, 0.3693], ["O", 0.1554, 0.8458, 0.6177], ["O", 0.6159, 0.4233, 0.2796], ["Nb", 0.8247, 0.6632, 0.7115], ["Nb", 0.1854, 0.9891, 0.7502], ["O", 0.1658, 0.1311, 0.7821], ["O", 0.5808, 0.2883, 0.5187], ["Nb", 0.5061, 0.3898, 0.6502], ["O", 0.7508, 0.4181, 0.4439], ["O", 0.0789, 0.3347, 0.6363], ["O", 0.6706, 0.0936, 0.6295], ["Sn", 0.5449, 0.047, 0.6962], ["O", 0.3409, 0.719, 0.2195], ["O", 0.241, 0.8824, 0.9066], ["O", 0.3372, 0.0837, 0.4485], ["Nb", 0.2952, 0.5943, 0.8231], ["Sn", 0.2042, 0.7691, 0.3759], ["O", 0.9624, 0.8793, 0.7297], ["O", 0.6138, 0.7972, 0.2905], ["O", 0.9175, 0.2769, 0.8159], ["Sn", 0.5005, 0.5773, 0.4472], ["Sn", 0.462, 0.4064, 0.3225], ["O", 0.729, 0.9158, 0.6629], ["Nb", 0.1306, 0.4808, 0.6911], ["Sn", 0.9246, 0.4465, 0.4096], ["Nb", 0.8841, 0.8038, 0.4551], ["O", 0.3741, 0.035, 0.7472], ["Sn", 0.6726, 0.8029, 0.361], ["Nb", 0.2989, 0.0586, 0.6086], ["O", 0.2386, 0.7409, 0.5404], ["O", 0.1312, 0.8562, 0.801], ["O", 0.2669, 0.2263, 0.3186], ["Nb", 0.2347, 0.595, 0.4879], ["Sn", 0.5368, 0.6488, 0.5807], ["O", 0.8714, 0.1883, 0.4496], ["O", 0.905, 0.7407, 0.8946], ["O", 0.2242, 0.9383, 0.3448], ["O", 0.8178, 0.9908, 0.8008], ["H", 0.355, 0.6686, 0.1921], ["H", 0.9601, 0.1669, 0.2833], ["H", 0.6397, 0.4964, 0.2546], ["H", 0.1748, 0.2126, 0.3055], ["H", 0.5507, 0.7859, 0.8971], ["H", 0.2764, 0.4852, 0.9106], ["H", 0.8827, 0.8088, 0.8804], ["H", 0.3241, 0.9114, 0.8859]]}, "structure_after_r2scan": {"lattice_angstrom": [[10.97, 0.0, 0.0], [-5.485, 9.5, 0.0], [0.0, 0.0, 26.094]], "sites_fractional": [["W", 0.2106, 0.6965, 0.0619], ["S", 0.8765, 0.3615, 0.0019], ["S", 0.8751, 0.3617, 0.1224], ["W", 0.3764, 0.0288, 0.0615], ["S", 0.0432, 0.6946, 0.0018], ["S", 0.0432, 0.6958, 0.1219], ["W", 0.2095, 0.1954, 0.0624], ["S", 0.8757, 0.8625, 0.0019], ["S", 0.8767, 0.8617, 0.1221], ["W", 0.3768, 0.5285, 0.0624], ["S", 0.043, 0.1958, 0.0024], ["S", 0.0427, 0.1946, 0.1228], ["W", 0.5436, 0.8623, 0.0623], ["S", 0.2083, 0.5272, 0.003], ["S", 0.2095, 0.5287, 0.1219], ["W", 0.543, 0.3619, 0.0619], ["S", 0.2095, 0.0298, 0.0018], ["S", 0.2096, 0.028, 0.1219], ["W", 0.7097, 0.6952, 0.062], ["S", 0.3758, 0.3619, 0.002], ["S", 0.3768, 0.3618, 0.1224], ["W", 0.8764, 0.0288, 0.0623], ["S", 0.5427, 0.695, 0.0021], ["S", 0.5433, 0.6953, 0.1226], ["W", 0.7094, 0.1951, 0.062], ["S", 0.3786, 0.8621, 0.0019], ["S", 0.377, 0.8637, 0.1219], ["W", 0.8761, 0.5284, 0.0619], ["S", 0.5433, 0.1956, 0.0015], ["S", 0.5424, 0.1949, 0.1219], ["W", 0.0429, 0.8621, 0.0616], ["S", 0.7095, 0.5285, 0.0018], ["S", 0.7096, 0.5284, 0.1222], ["W", 0.0416, 0.3607, 0.0627], ["S", 0.71, 0.0287, 0.0019], ["S", 0.7098, 0.029, 0.1224], ["Sn", 0.9685, 0.1746, 0.3717], ["O", 0.4057, 0.3108, 0.7111], ["O", 0.4029, 0.026, 0.5521], ["Sn", 0.581, 0.9192, 0.8208], ["O", 0.2973, 0.551, 0.4354], ["Sn", 0.2484, 0.9191, 0.4975], ["Sn", 0.9815, 0.8381, 0.5887], ["O", 0.0957, 0.1243, 0.4053], ["O", 0.6607, 0.0243, 0.5256], ["O", 0.61, 0.5151, 0.5777], ["O", 0.7178, 0.3737, 0.8026], ["Sn", 0.2489, 0.0986, 0.379], ["O", 0.3877, 0.9501, 0.654], ["Nb", 0.9928, 0.1665, 0.8234], ["O", 0.8401, 0.7991, 0.3846], ["O", 0.1614, 0.9925, 0.5532], ["O", 0.1904, 0.346, 0.7116], ["O", 0.9932, 0.3631, 0.3632], ["O", 0.8462, 0.9453, 0.4759], ["O", 0.3304, 0.7219, 0.3445], ["O", 0.0036, 0.6133, 0.3967], ["O", 0.9497, 0.1008, 0.7135], ["Nb", 0.6974, 0.0224, 0.4504], ["O", 0.2832, 0.2272, 0.6154], ["O", 0.0813, 0.5513, 0.6195], ["O", 0.1761, 0.3454, 0.8258], ["Sn", 0.734, 0.5024, 0.523], ["Nb", 0.7848, 0.0131, 0.5885], ["O", 0.8749, 0.698, 0.6405], ["O", 0.1309, 0.5184, 0.7647], ["O", 0.687, 0.7171, 0.7256], ["O", 0.9231, 0.3904, 0.7098], ["O", 0.5888, 0.8102, 0.4268], ["Nb", 0.5474, 0.213, 0.7887], ["O", 0.9724, 0.1104, 0.8856], ["O", 0.2105, 0.473, 0.5495], ["O", 0.2807, 0.7874, 0.4515], ["O", 0.0095, 0.1465, 0.2992], ["O", 0.9072, 0.7058, 0.5289], ["Nb", 0.2666, 0.7434, 0.6216], ["O", 0.2551, 0.6612, 0.686], ["O", 0.0496, 0.5609, 0.848], ["Sn", 0.3931, 0.6701, 0.2834], ["O", 0.613, 0.188, 0.7235], ["O", 0.5583, 0.0842, 0.8334], ["O", 0.3695, 0.7782, 0.8164], ["O", 0.3116, 0.5778, 0.8908], ["O", 0.7677, 0.0153, 0.3747], ["O", 0.9137, 0.1774, 0.5553], ["Nb", 0.7959, 0.9231, 0.7293], ["O", 0.4001, 0.5522, 0.7848], ["O", 0.3587, 0.4788, 0.2802], ["O", 0.96, 0.0052, 0.6133], ["O", 0.6695, 0.4729, 0.6836], ["O", 0.5045, 0.2171, 0.6197], ["Sn", 0.5315, 0.2657, 0.4411], ["O", 0.9134, 0.6098, 0.7539], ["Sn", 0.1066, 0.1755, 0.6606], ["Sn", 0.061, 0.7371, 0.8699], ["O", 0.4428, 0.3858, 0.4508], ["Sn", 0.9204, 0.4443, 0.787], ["O", 0.4544, 0.646, 0.5132], ["Sn", 0.6136, 0.1761, 0.5592], ["O", 0.611, 0.8383, 0.8824], ["O", 0.5449, 0.5843, 0.3675], ["O", 0.8073, 0.3748, 0.559], ["O", 0.1821, 0.0394, 0.6786], ["O", 0.0733, 0.8701, 0.456], ["Sn", 0.3141, 0.3433, 0.7738], ["Sn", 0.0032, 0.3872, 0.5663], ["O", 0.0383, 0.4792, 0.4899], ["O", 0.723, 0.8231, 0.5705], ["O", 0.5975, 0.9176, 0.7439], ["O", 0.4354, 0.2875, 0.8124], ["O", 0.4446, 0.7685, 0.6057], ["O", 0.4428, 0.523, 0.6418], ["O", 0.6988, 0.632, 0.4722], ["O", 0.5899, 0.1034, 0.4384], ["O", 0.4672, 0.2531, 0.3677], ["O", 0.1579, 0.8436, 0.6222], ["O", 0.6136, 0.4265, 0.2782], ["Nb", 0.8162, 0.6558, 0.7082], ["Nb", 0.1615, 0.9768, 0.7546], ["O", 0.1444, 0.1234, 0.7832], ["O", 0.5637, 0.2948, 0.5175], ["Nb", 0.4968, 0.3855, 0.6502], ["O", 0.7502, 0.4134, 0.4478], ["O", 0.0501, 0.3135, 0.6339], ["O", 0.6879, 0.1167, 0.6177], ["Sn", 0.5788, 0.0237, 0.6839], ["O", 0.3064, 0.7085, 0.2258], ["O", 0.2294, 0.8592, 0.909], ["O", 0.3354, 0.0871, 0.4479], ["Nb", 0.2704, 0.5838, 0.8197], ["Sn", 0.196, 0.7541, 0.3806], ["O", 0.9447, 0.8654, 0.7271], ["O", 0.5991, 0.7984, 0.2894], ["O", 0.8955, 0.2628, 0.8152], ["Sn", 0.4994, 0.5837, 0.444], ["Sn", 0.4585, 0.4034, 0.3212], ["O", 0.7147, 0.9463, 0.662], ["Nb", 0.1041, 0.4627, 0.6885], ["Sn", 0.927, 0.4191, 0.4239], ["Nb", 0.8805, 0.8092, 0.4546], ["O", 0.3479, 0.0413, 0.7599], ["Sn", 0.6735, 0.8053, 0.3572], ["Nb", 0.3028, 0.0595, 0.6137], ["O", 0.2309, 0.7415, 0.5431], ["O", 0.0982, 0.8457, 0.8059], ["O", 0.2696, 0.2131, 0.3132], ["Nb", 0.2514, 0.6043, 0.4963], ["Sn", 0.5328, 0.6519, 0.5825], ["O", 0.8678, 0.2009, 0.4437], ["O", 0.8832, 0.7092, 0.8955], ["O", 0.2092, 0.9206, 0.349], ["O", 0.8016, 0.9736, 0.8], ["H", 0.2829, 0.639, 0.1989], ["H", 0.976, 0.188, 0.2744], ["H", 0.6172, 0.4734, 0.2465], ["H", 0.1807, 0.2055, 0.2998], ["H", 0.5218, 0.7608, 0.8945], ["H", 0.2606, 0.4946, 0.9117], ["H", 0.8742, 0.7925, 0.8924], ["H", 0.311, 0.9032, 0.8867]]}, "definitions": "The barrier for holes is the channel's valence edge less the insulator's, and that for electrons is the insulator's conduction edge less the channel's. By our own rule, the glass's valence edge passes over one filled level for every 20 anions, which in oxides usually puts it 0.2 to 0.7 eV under the highest, and with nitrogen can put it further. Its conduction edge passes over up to as many empty levels that are spread over fewer than ten atoms.", "run_times": ["r²SCAN and HSE06 on the channel in our DFT code, 2 runs (3 to 12 atoms): 22 to 28 s each on 16 vCPUs (AMD EPYC, Intel Xeon).", "melt, quench and vibrations of the glass with PET-MAD, 6 runs (112 atoms): 1,135 to 2,497 s each on 4 vCPUs (AMD EPYC, Intel Xeon).", "r²SCAN relaxation of the glass in our DFT code, 6 runs (112 atoms): 429 to 969 s each on 16 vCPUs (AMD EPYC, Intel Xeon).", "levels of the glass in our DFT code, once with HSE06 and twice with dielectric-dependent PBE0, 6 runs (112 atoms): 413 to 642 s each on 16 vCPUs (AMD EPYC).", "melt and quench of the film with PET-MAD, 16 runs (124 atoms): 778 to 4,489 s each on 4 vCPUs (AMD EPYC, Intel Xeon).", "relaxation of the sheet on the film with PET-MAD and D3, 16 runs (160 atoms): 489 to 1,109 s each on 4 vCPUs (AMD EPYC).", "r²SCAN+rVV10 relaxation of the stack in our DFT code, 16 runs (160 atoms): 60 to 154 s each on 16 vCPUs (AMD EPYC, Intel Xeon)."]}